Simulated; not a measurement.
{"property": "core-level binding energies and their shifts (XPS)", "surface": "β-Si₃N₄(0001) with 6.0 OH and 6.0 NH per nm²", "species": "InMe3 (trimethylindium), adsorbed whole. Its In is bonded to 1 O of the surface.", "structure_from": "r²SCAN+rVV10 in our DFT code relaxed it, after a search with a learned potential. It's the lowest structure found in which the adsorbate stays whole, and its reactions, which may lead lower, weren't searched for. In that functional it lies at -0.81 eV from the clean slab and the free adsorbate.", "series": ["Core levels after adsorption of the compounds MMe3 on β-Si₃N₄(0001) with 6.0 OH and 6.0 NH per nm², changing the central atom M", "Core levels after adsorption of InMe3 on β-Si₃N₄(0001), changing how the surface is ended"], "slab": "The slab was cut from the bulk crystal, with five atomic planes. Its lowest layers are held at the bulk's places, and their cut bonds are capped with H. Its top was annealed with the learned potential PET-MAD-S 1.6, and r²SCAN+rVV10 then chose among several forms. Here its cell has 45 Si, 60 N, 45 H, 9 O, In and 3 C in all, on 1.50 nm², which makes 0.67 of the added species per nm². The crystal's own narrow channels run straight through the slab, to its held back. Its lowest empty level lies at its back. The clean face is metastable, as a rearranged form of a slab of 150 atoms lies about 5.2 eV lower in r²SCAN+rVV10.", "definition": "A binding energy is the energy that takes one electron out of that atom's core shell, with the other electrons relaxed and the nuclei held, as in the main line of an X-ray photoelectron spectrum (XPS). It counts from the clean face's vacuum level, with the substrate's own lines held where they are on the clean face, as spectra are aligned in practice. A measured spectrum counts from the sample's Fermi level, and so lies several eV lower, so it's the distances between the lines here, the substrate's included, that compare with one. A shift is this line less the other, so that a positive one is a higher binding energy. Its initial-state part is the change in the depth of the shell's Kohn–Sham level without a hole, and its final-state part is the rest, which is negative where the hole is better screened. Satellites, multiplets and vibrations are left out.", "method": "Plane-wave PAW DFT in VASP 6.6.1, in r²SCAN, HSE06 and PBEsol, all on that one structure, with a cutoff of 450 eV, real-space projectors, Gaussian smearing of 0.05 eV, the Γ point, and the Coulomb kernel cut off across the vacuum. The PAW files are Si_GW, N_GW, H, O, In_d and C. Each energy is the difference of two self-consistent total energies, with and without the hole (ΔSCF). The hole is spherical and has no spin, and the rest of the core is frozen. The runs have no spin. The electron leaves the slab. Our own classical correction turns the thin slab, with a hole in every cell, into a thick solid with one hole. It treats the hole as a charge in a layered dielectric (after Komsa and Pasquarello, Phys. Rev. Lett. 110, 095505, 2013), whose permittivity is the slab's own answer to a field in r²SCAN. With a hole the bands' fillings are held, with few or no empty bands, so VASP's warnings of too few bands and of their order are expected. The energy is minimised until a step gains under 3 meV, or for at most 16 steps (twice, if those still gain over 30), in PBEsol from the ground state's orbitals, and then in each other functional from the last one's. That aims at the state which grows out of the ground state, though where the hole pulls an empty level down, electrons can drift into it. Charges are Bader's, from critic2, and count the hole's own. They're only a rough guide to a shift, since a hole makes its atom's basin swell, and the border between two atoms of one element moves easily. So a species' gain of Bader electrons overstates what the hole draws from the slab, most of all where its atom is bonded to the surface. A bond here is a distance within about 0.4 Å of the sum of two covalent radii.", "scale": "The calculation gives only differences, so each functional is made to match one measured line of each element, which no shift depends on: In 3d5/2 at 443.9 eV from the Fermi level in indium (as given by the X-Ray Data Booklet), with HSE06 made to match r²SCAN on InMe3 gas instead; C 1s at 290.84 eV in CH4 gas (as given by Wang and Chong, 2025); O 1s at 539.9 eV in H2O gas (as given by Ozaki et al., 2016); N 1s at 405.52 eV in NH3 gas (as given by Jana and Herbert, 2023); Si 2p3/2 at 107.1 eV in SiH4 gas (our estimate from the 107.3 eV that Ozaki et al., 2016 give for Si 2p, which we take for the doublet's centre). ", "known_errors": "Our lab check was on OH, water and small molecules on oxides, half of them on TiO₂. r²SCAN missed 14 measured shifts between two lines of one element in one sample by 0.30 eV on average, or 11% of their mean size (HSE06 by 0.31 eV and PBEsol by 0.29 eV), and by 1.1 at most, and had the right sign in 14 of the 14 of 0.2 eV or more. It missed 4 distances between lines of unlike elements by 0.34 eV on average, or 0.16% (HSE06 by 0.26 eV and PBEsol by 0.53 eV), and by 0.5 at most. That met our own marks. It had no case like this one, with such a species on this sort of substrate, so these values' errors may be larger. The scale of In is set in a metallic crystal, and carries over to other materials less well. On such scales r²SCAN's binding energies of gases were off from measurements by -0.1 to +0.1 eV for Sn, -1.2 to -0.3 eV for Ti, -1.1 to -0.3 eV for Cr, +0.3 to +0.4 eV for Fe and +0.2 to +0.9 eV for Co (at most 0.3%), and no other element was tested. A distance between such a line and another element's has that error too, and shifts between like compounds should be surer. On the molecules by which we chose the PAW files, r²SCAN's shifts differed on average from those of all-electron PySCF, whose whole core relaxes, by 0.04 eV for In (2%; 3 molecules; 0.08 eV in the final-state part alone), 0.05 eV for C (1%; 10 molecules; 0.03 eV in the final-state part alone), 0.03 eV for O (2%; 8 molecules; 0.05 eV in the final-state part alone), 0.04 eV for N (1%; 8 molecules; 0.02 eV in the final-state part alone) and 0.18 eV for Si (7%; 6 molecules; 0.11 eV in the final-state part alone). In tests on a few insulators and semiconductors, a line moved by 0.03 eV on average and 0.16 at most with the holes twice as far apart, at the same coverage (21 holes, in PBEsol); by 0.03 eV on average and 0.10 at most with a thicker slab (9 holes, in PBEsol); by 0.01 eV on average and 0.08 at most with a finer k-mesh (15 holes, in PBEsol); by 0.03 eV on average and 0.13 at most with a cutoff of 600 eV and exact projectors (9 holes, in r²SCAN). Between our thin slabs of one compound, the distance of the substrate's own lines from each other varies by up to about 0.4 eV (0.7 in SrTiO₃). No shift of a surface species from a free molecule was checked against measurements, and such a one also has the error of the face's vacuum level. The lines are for this coverage, and include the field of the species in the other cells. In three PBEsol tests outside metals, a quarter of the coverage moved a line by 0.14 to 0.37 eV, or 14 to 27% of the species' change to the vacuum level. A line also depends on its structure: bonds 0.02 Å shorter moved one molecule's Hf 4f by 0.22 eV.", "substrate": {"about": "Its own lines are of a hole on one atom near the clean slab's middle, which is only 4 Å under its outermost atoms, moved by their initial-state shifts to the mean of that element's atoms there.", "binding_energy_eV": {"Si 2p3/2": {"r²SCAN": 107.09, "HSE06": 107.14, "PBEsol": 106.93}, "N 1s": {"r²SCAN": 402.82, "HSE06": 402.9, "PBEsol": 402.92}}, "standard_deviation_of_those_atoms'_levels_in_r²SCAN_eV": {"Si": 0.03, "N": 0.1}, "electronic_permittivity_in_the_slab's_middle_in_r²SCAN": 4.0, "change_of_the_vacuum_level_from_the_clean_face's_in_r²SCAN_eV": -0.21}, "lines": [{"line": "In 3d5/2", "atom": "In1", "which_is": "In in InMe3, bonded to 3 C, and to O of the surface", "atoms_like_it_with_itself": 1, "bond_lengths_ang": {"C": [2.17, 2.17, 2.19], "surface O": [2.4]}, "height_over_the_clean_face's_outermost_heavy_atom_ang": 2.3, "binding_energy_eV": {"r²SCAN": 449.51, "HSE06": 449.51, "PBEsol": 449.48}, "shifts": [{"from": "free InMe3's In bonded to 3 C", "eV": {"r²SCAN": -0.99, "HSE06": -0.99, "PBEsol": -1.02}, "initial-state_part_in_r²SCAN_eV": -0.02, "final-state_part_in_r²SCAN_eV": -0.97}], "in_r²SCAN": {"bader_charge_without_and_with_the_hole_e": [1.27, 1.65], "species'_gain_of_bader_electrons_with_the_hole": 0.1, "correction_for_the_hole's_images_already_included_eV": 2.44}}, {"line": "C 1s", "atom": "C2", "which_is": "C in InMe3, bonded to 3 H and In", "atoms_like_it_with_itself": 3, "bond_lengths_ang": {"H": [1.09, 1.09, 1.09], "In": [2.17]}, "height_over_the_clean_face's_outermost_heavy_atom_ang": 2.2, "binding_energy_eV": {"r²SCAN": 288.75, "HSE06": 288.79, "PBEsol": 288.84}, "shifts": [{"from": "free InMe3's C bonded to 3 H and In", "eV": {"r²SCAN": -0.6, "HSE06": -0.6, "PBEsol": -0.63}, "initial-state_part_in_r²SCAN_eV": 0.31, "final-state_part_in_r²SCAN_eV": -0.91}], "in_r²SCAN": {"bader_charge_without_and_with_the_hole_e": [-0.37, -1.21], "species'_gain_of_bader_electrons_with_the_hole": 0.07, "range_of_the_like_atoms'_initial-state_shifts_from_this_one_eV": [-0.13, 0.24], "correction_for_the_hole's_images_already_included_eV": 2.44}}, {"line": "O 1s", "atom": "O3", "which_is": "surface O bonded to H and Si, and to In of the species", "atoms_like_it_with_itself": 1, "bond_lengths_ang": {"H": [0.99], "Si": [1.65], "species In": [2.4]}, "hydrogen_bonds": ["donated to N, 1.78 Å from the H"], "height_over_the_clean_face's_outermost_heavy_atom_ang": 0.0, "binding_energy_eV": {"r²SCAN": 538.06, "HSE06": 538.04, "PBEsol": 537.99}, "in_r²SCAN": {"bader_charge_without_and_with_the_hole_e": [-1.5, -0.91], "correction_for_the_hole's_images_already_included_eV": 2.12}}], "agreement_of_the_functionals": {"shifts_whose_sign_they_agree_on": 2, "shifts_whose_sign_they_disagree_on": 0, "their_mean_span": "0.04 eV, or 5% of the shifts' mean size"}, "clean_face's_top_atoms'_binding_energies_in_r²SCAN_eV": ["O bonded to H and Si, 0.0 Å deep: 537.84"], "structure": {"about": "In Å, with z along the outward normal. The atoms with lines are numbered, and the rest of the species and the slab's nearest atoms follow.", "cell_ang": [[13.158, 0.0, 0.0], [-6.579, 11.395, 0.0], [0.0, 0.0, 23.0]], "atoms": ["In1 0.00 0.00 0.00", "C2 -1.25 1.78 -0.13", "O3 0.35 -0.07 -2.38", "C 2.13 0.03 0.38", "H 2.34 0.14 1.45", "H 2.62 0.85 -0.14", "H 2.59 -0.91 0.05", "C -1.12 -1.88 0.12", "H -1.35 -2.16 1.15", "H -0.54 -2.69 -0.32", "H -2.07 -1.73 -0.40", "H -1.52 2.15 0.86", "H -0.73 2.59 -0.64", "H -2.17 1.53 -0.65", "H 1.24 0.31 -2.60", "Si -0.21 -0.93 -3.67", "H -1.93 -3.16 -1.53", "H -2.30 3.23 -2.13", "H -1.24 1.62 -2.96", "O -2.01 4.13 -2.31", "N 2.30 1.27 -3.67", "O -2.02 -3.62 -2.38", "N -1.91 -1.13 -3.49", "N 0.32 -0.15 -5.11", "N 0.46 -2.50 -3.70", "H 2.03 2.03 -3.05", "O -3.93 0.17 -2.34", "H -0.01 -3.14 -3.06", "O 4.54 0.25 -2.33", "H 4.33 -0.70 -2.37", "N -1.94 1.60 -3.70", "H -4.66 0.81 -2.41", "H 0.03 4.49 -3.02", "Si 1.31 1.27 -5.10", "H 1.92 -2.97 -2.43", "Si -2.95 0.23 -3.64", "Si -2.56 -2.73 -3.64"]}, "run_times": ["the ground state of a slab in VASP, in PBEsol and then r²SCAN and then HSE06, with its answer to a field (163 atoms): 1,359 s on 16 vCPUs (Intel Xeon).", "a core hole of a slab in VASP, in PBEsol and then r²SCAN and then HSE06, 3 runs (163 atoms): 858 to 1,076 s each on 16 vCPUs (AMD EPYC, Intel Xeon)."]}